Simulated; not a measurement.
{"formula": "WPd4Pt4", "space_group": "I4/mmm", "property": "Bader charges", "method": {"name": "r²SCAN, with Bader's analysis of the density", "program": "our DFT code", "known_error": "In our tests on over 100 crystals, our DFT code's and VASP's mean charges of an element differed by 0.01 e in the median, and by about 0.3 e at most, in perchlorates, where our DFT code's match a calculation with all the electrons."}, "notes": ["A Bader charge is not an oxidation state: in a salt it's usually smaller, and in an alloy it also counts how the atoms share the space.", "Our own script averages the atoms' charges, and gives any maximum of the density on a bond between two like atoms of a non-metal or metalloid to those atoms.", "Electrons between the atoms, as in an electride, count as an atom's unless the density has a maximum there.", "The values leave out spin–orbit coupling."], "values": {"mean_charges_e": {"W": 1.46, "Pd": -0.02, "Pt": -0.35}, "mean_basin_volumes_Å3": {"W": 12.5, "Pd": 14.5, "Pt": 16.3}}, "structure": {"cell": {"a": 8.328, "c": 3.916}, "sites": [["W", "2a", 0, 0, 0], ["Pd", "8i", 0.3292, 0, 0], ["Pt", "8h", 0.3384, 0.3384, 0]], "relaxed_in": "r²SCAN", "starting_structure": "a calculated one from the Alexandria database"}, "ground_state": {"method": "r²SCAN", "program": "our DFT code", "energy_above_hull_meV_per_atom": 0, "magnetic_order": "none"}, "run_times": {"this_property": ["Our DFT code, r²SCAN single point with Bader charges (9 atoms, 648 k-points): 29 s on 4 vCPUs (AMD EPYC)."]}}